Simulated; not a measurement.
{"formula": "C16H8N4O4", "space_group": "P-1", "property": "orbital make-up of the electronic states", "method": {"name": "r²SCAN+rVV10, with Löwdin's projections of the states", "program": "our DFT code", "known_error": "In our tests on 61 crystals, our DFT code and VASP agreed within 0.05 eV on a centre and 1 point on a share nine times in ten, but another choice of orbitals often changes a share by 10 to 60% of itself, and typically moves a centre by 0.1 eV, or by 0.3 for an early metal's d and 0.7 for a metal's p."}, "notes": ["Our DFT code projects the states on free atoms' orbitals, made orthogonal by Löwdin's method, and our own script averages over energy, so counts and shares are approximate.", "A shell's centre is the mean energy of the middle 80% of its filled states, over all its element's atoms, and its marks are the means around their 10% and 90% points. Its count includes its share of the bonds, so a formally empty shell has one too.", "Energies are from the valence-band top, and states are counted down to −12 eV. A shell may have gaps between its marks, so its centre is a mean and needn't be a level. Weight in a distant band can pull a mark far out, and the centre too.", "The shares of the highest filled and the lowest empty state are means over any states that are degenerate with them. Those within 0.3 eV can differ, since a flatter band nearby can outweigh that state.", "The rest of the states lies in shells that aren't named, such as most elements' outer s, or in no orbital, as between the atoms.", "The remaining notes are on the crystal's structure and ground state.", "In a crystal of molecules, the gap in r²SCAN+rVV10 was typically 35 to 45% narrower than by G₀W₀ in our tests."], "caution": "Some of these results are doubtful; see the notes after them.", "structure": {"cell": {"a": 7.084, "b": 9.534, "c": 10.722, "alpha": 63.5, "beta": 70.54, "gamma": 77.58}, "sites": [["C", "2i", 0.1593, 0.0242, 0.2474], ["C", "2i", 0.1655, 0.1186, 0.1017], ["C", "2i", 0.1769, 0.0925, 0.3319], ["C", "2i", 0.1979, 0.2544, 0.2699], ["C", "2i", 0.2057, 0.3377, 0.1222], ["C", "2i", 0.2185, 0.3354, 0.3502], ["C", "2i", 0.2334, 0.3296, 0.561], ["C", "2i", 0.2414, 0.2262, 0.7144], ["C", "2i", 0.2404, 0.5026, 0.0526], ["C", "2i", 0.2482, 0.4974, 0.2815], ["C", "2i", 0.253, 0.4933, 0.4944], ["C", "2i", 0.2627, 0.5784, 0.5819], ["C", "2i", 0.2648, 0.5822, 0.1283], ["C", "2i", 0.2966, 0.7316, 0.8361], ["C", "2i", 0.309, 0.7397, 0.0523], ["C", "2i", 0.3251, 0.8148, 0.9056], ["H", "2i", 0.1405, 0.8998, 0.2918], ["H", "2i", 0.1483, 0.0695, 0.0326], ["H", "2i", 0.177, 0.0237, 0.444], ["H", "2i", 0.237, 0.5262, 0.8479], ["H", "2i", 0.3053, 0.78, 0.7216], ["H", "2i", 0.333, 0.7994, 0.1105], ["H", "2i", 0.3608, 0.936, 0.845], ["H", "2i", 0.5317, 0.2338, 0.64], ["O", "2i", 0.0931, 0.1685, 0.8082], ["O", "2i", 0.2066, 0.5016, 0.7163], ["O", "2i", 0.3237, 0.714, 0.5165], ["O", "2i", 0.4226, 0.1888, 0.7348], ["N", "2i", 0.1901, 0.2712, 0.0396], ["N", "2i", 0.2137, 0.2527, 0.4903], ["N", "2i", 0.2573, 0.5809, 0.9092], ["N", "2i", 0.2628, 0.5746, 0.3556]], "relaxed_in": "r²SCAN+rVV10", "starting_structure": "a measured one from the Crystallography Open Database"}, "values": {"filled_shells": {"C 2p": {"electrons_per_atom": 2.5, "centre_eV": -5.28, "lower_mark_eV": -9.7, "upper_mark_eV": -1.2}, "H 1s": {"electrons_per_atom": 0.6, "centre_eV": -6.24, "lower_mark_eV": -10.3, "upper_mark_eV": -3.4}, "O 2p": {"electrons_per_atom": 4.7, "centre_eV": -3.1, "lower_mark_eV": -7.6, "upper_mark_eV": -0.5}, "N 2p": {"electrons_per_atom": 3.4, "centre_eV": -4.14, "lower_mark_eV": -9.2, "upper_mark_eV": -0.6}}, "shares_within_0.3_eV_of_the_valence_band_top_percent": {"O 2p": 38, "N 2p": 29, "C 2p": 23, "the rest": 10}, "shares_within_0.3_eV_of_the_conduction_band_bottom_percent": {"C 2p": 64, "N 2p": 29, "O 2p": 4, "the rest": 3}, "shares_of_the_highest_filled_state_percent": {"O 2p": 39, "N 2p": 30, "C 2p": 21, "the rest": 10}, "shares_of_the_lowest_empty_state_percent": {"C 2p": 74, "N 2p": 17, "O 2p": 7, "the rest": 3}}, "ground_state": {"method": "r²SCAN+rVV10", "program": "our DFT code", "energy_above_hull_meV_per_atom": 221, "magnetic_order": "none"}, "notes_on_the_results": {"notes": ["What a shell has below the lowest energy that is counted, as in the 2s bands of N, O and F, is left out, so its count can be short. That limit may run through a band here, so the marks and centres of H 1s may depend on it."]}, "run_times": {"this_property": ["Our DFT code, r²SCAN+rVV10 single point with density of states (64 atoms, 36 k-points, 378-point k-mesh for the density of states): 4.8 min on 16 vCPUs (Intel Xeon)."]}}